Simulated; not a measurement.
{"material": "Ca on 3C-SiC(001)", "family": "contacts to silicon carbide", "design": {"semiconductor": "3C-SiC", "face": "(001)", "contact": "Ca"}, "name": "Ca on 3C-SiC(001)", "semiconductor": "3C-SiC", "semiconductor_face": "(001)", "contact": "Ca", "contact_structure": "fcc", "contact_space_group": "Fm-3m", "spin": "none, so any magnetic order is left out", "terminating_element": null, "segregated_element": null, "method": "Periodic cells of alternating semiconductor and contact, each with two interfaces and its own orientation of the contact, which takes the strain. The learned potential PET-MAD chose each cell's endings and arrangement. Our DFT code then relaxed all but the semiconductor's middle in r²SCAN (PAW, 480 eV). A barrier joins r²SCAN's Fermi level to the bulk's HSE06 band edges through the electrostatic potential in that middle, with spin–orbit coupling in the valence edge. It and the interface energy are means of the cell's two interfaces. The interface energy is against the bulk semiconductor and the strained contact, whose strain energy is the learned potential's, at the chemical potentials given, which are in the middle of any range that is left free, and against the pure element for any added atoms. That with no reservoir has each cell at the potentials that favour it least, of those that the two crystals allow. A relaxation has settled once its forces are under 0.12 eV/Å and the next step promises under 0.03 eV, or once they are under 0.35 eV/Å and two steps have gained under 0.03 eV.", "check_against_measurements": {"summary": "This method failed its comparison with measurements on such contacts. Against 8 published barriers of cleanly laid or reacted contacts on bare 6H-SiC, it was 0.39 eV off (root mean square), and 0.18 eV too high on average. Seven more, on oxygen-covered 3C-SiC, were 0.71 eV too low. Over all 15, the difference between two contacts was 0.51 eV off, which is worse than the 0.41 eV of predicting none, and had the right sign in only 12 of 23 pairs that differ by 0.2 eV or more. Most compounds, and interface energies, are unchecked. The calculated gaps are 0.11 to 0.14 eV under the measured ones in Hara's thesis (Kyoto University). So these values are this method's, and aren't known to be a real contact's.", "properties": {}}, "notes": ["every interface is clean and at 0 K; the search lets the outer 3 to 4 Å of each crystal mix, which for a reactive metal can take up most or all of the contact, as that may be only 11 Å thick", "the search is short and can miss the lowest arrangement, and the barriers have no image lowering or band bending", "the k-mesh is shifted to leave out the zone's centre, so states at a band's very edge aren't sampled; a negative barrier means that the Fermi level lies in the band, and its size is rough", "VASP supplied the band edges' small steps from the k-mesh to the true extrema, and the spin–orbit shift"], "caution": "Some of these results are doubtful; see the notes after them.", "electron_barrier_eV": 0.51, "hole_barrier_eV": 1.71, "hse06_band_gap_eV": 2.22, "interface_energy_J_per_m2": 1.03, "interface_energy_with_no_reservoir_J_per_m2": 1.37, "values_are": "means over the cells", "cells_without_a_result": 0, "barrier_standard_error_eV": 0.27, "barrier_standard_error_is": "from the 0.27 eV by which such a contact's cells usually scatter", "chemical_potentials_against_the_elements_eV": {"Si": -0.36, "C": -0.36, "Ca": 0.0}, "cells": [{"contact_face": "(100)", "contact_strains_percent": [-1.1, -1.1], "area_angstrom2": 75.8, "formula": "C72Ca28Si81", "electron_barrier_eV": 0.51, "hole_barrier_eV": 1.71, "interface_energy_J_per_m2": 1.03, "rough_electron_barriers_at_the_semiconductors_upper_and_lower_faces_from_the_field_in_its_middle_eV": [0.41, 0.61], "k_mesh": [4, 4, 1], "largest_force_eV_per_angstrom": 0.116, "relaxation_settled": true, "thickest_mixed_layer_angstrom": 2.6, "contact_atoms": 28, "contact_atoms_over_3.6_angstrom_from_the_semiconductors": 11, "structure_from_the_learned_potential": {"lattice_angstrom": [[6.157, 6.157, 0.0], [-6.157, 6.157, 0.0], [2.478, 2.422, 36.213]], "species": ["Ca", "Ca", "Ca", "Ca", "Ca", "Si", "Ca", "Ca", "Ca", "Ca", "Ca", "Ca", "Si", "Si", "Si", "Si", "Si", "Si", "Si", "Si", "C", "C", "C", "C", "C", "C", "C", "C", "Si", "Si", "Si", "Si", "Si", "Si", "Si", "Si", "C", "C", "C", "C", "C", "C", "C", "C", "Si", "Si", "Si", "Si", "Si", "Si", "Si", "Si", "C", "C", "C", "C", "C", "C", "C", "C", "Si", "Si", "Si", "Si", "Si", "Si", "Si", "Si", "C", "C", "C", "C", "C", "C", "C", "C", "Si", "Si", "Si", "Si", "Si", "Si", "Si", "Si", "C", "C", "C", "C", "C", "C", "C", "C", "Si", "Si", "Si", "Si", "Si", "Si", "Si", "Si", "C", "C", "C", "C", "C", "C", "C", "C", "Si", "Si", "Si", "Si", "Si", "Si", "Si", "Si", "C", "C", "C", "C", "C", "C", "C", "C", "Si", "Si", "Si", "Si", "Si", "Si", "Si", "Si", "C", "C", "C", "C", "C", "C", "C", "C", "Si", "Si", "Si", "Si", "Si", "Si", "Si", "Si", "C", "C", "C", "C", "C", "C", "C", "C", "Si", "Si", "Si", "Si", "Si", "Si", "Si", "Si", "Ca", "Ca", "Ca", "Ca", "Ca", "Ca", "Ca", "Ca", "Ca", "Ca", "Ca", "Ca", "Ca", "Ca", "Ca", "Ca", "Ca"], "cartesian_positions_angstrom": [[-0.513, 10.275, -15.917], [1.05, 1.585, -15.824], [3.41, 8.816, -15.621], [2.059, 5.272, -15.629], [-1.59, 6.469, -15.583], [-4.14, 5.116, -14.755], [-0.368, 3.619, -12.814], [0.718, 8.993, -12.817], [-0.053, 0.06, -12.754], [-2.992, 9.232, -12.295], [-2.983, 5.938, -12.043], [2.914, 6.321, -11.993], [-1.242, 7.723, -10.359], [1.258, 1.545, -10.356], [-1.247, 10.783, -10.347], [1.238, 4.583, -10.344], [-1.227, 1.584, -10.34], [1.23, 10.756, -10.303], [1.221, 7.739, -10.281], [-1.248, 4.589, -10.273], [1.526, 6.154, -9.279], [4.628, 6.177, -9.279], [-1.523, 6.172, -9.268], [-1.532, 9.244, -9.263], [-4.63, 6.161, -9.263], [1.523, 3.07, -9.251], [-1.514, 3.068, -9.211], [1.505, 9.25, -9.207], [3.076, 6.162, -8.21], [-3.08, 9.239, -8.204], [-3.075, 6.164, -8.204], [3.075, 9.237, -8.187], [0.0, 6.16, -8.148], [-0.002, 0.009, -8.143], [-0.016, 9.245, -8.121], [0.008, 3.074, -8.118], [3.08, 4.624, -7.113], [3.076, 7.693, -7.105], [-3.078, 4.626, -7.106], [-3.078, 7.7, -7.108], [0.005, 4.625, -7.066], [-0.006, 7.694, -7.068], [-0.009, 10.79, -7.064], [0.004, 1.535, -7.057], [-4.612, 4.623, -5.991], [1.544, 7.696, -5.991], [1.55, 4.624, -5.991], [4.607, 4.624, -5.988], [-1.546, 4.624, -5.991], [4.61, 7.696, -5.988], [-1.549, 7.695, -5.99], [-4.607, 7.696, -5.986], [-1.544, 3.082, -4.904], [-1.544, 6.16, -4.9], [-4.612, 6.158, -4.9], [1.545, 3.082, -4.904], [1.544, 6.16, -4.901], [1.543, 9.238, -4.905], [-1.545, 9.237, -4.904], [4.611, 6.159, -4.899], [0.0, 0.0, -3.81], [0.0, 3.079, -3.81], [-3.079, 3.079, -3.81], [-3.079, 6.157, -3.81], [3.079, 3.079, -3.81], [3.079, 6.157, -3.81], [0.0, 6.157, -3.81], [0.0, 9.236, -3.81], [0.0, 1.539, -2.721], [0.0, 4.618, -2.721], [-3.079, 4.618, -2.721], [-3.079, 7.696, -2.721], [3.079, 4.618, -2.721], [3.079, 7.696, -2.721], [0.0, 7.696, -2.721], [0.0, 10.775, -2.721], [1.539, 10.775, -1.633], [1.539, 1.539, -1.633], [4.618, 7.696, -1.633], [-1.539, 4.618, -1.633], [-1.539, 7.696, -1.633], [4.618, 4.618, -1.633], [1.539, 4.618, -1.633], [1.539, 7.696, -1.633], [-4.618, 6.157, -0.544], [1.539, 3.079, -0.544], [-1.539, 3.079, -0.544], [-1.539, 6.157, -0.544], [-1.539, 9.236, -0.544], [4.618, 6.157, -0.544], [1.539, 6.157, -0.544], [1.539, 9.236, -0.544], [-3.079, 3.079, 0.544], [-3.079, 6.157, 0.544], [0.0, 0.0, 0.544], [0.0, 3.079, 0.544], [0.0, 6.157, 0.544], [0.0, 9.236, 0.544], [3.079, 3.079, 0.544], [3.079, 6.157, 0.544], [-3.079, 4.618, 1.633], [-3.079, 7.696, 1.633], [0.0, 1.539, 1.633], [0.0, 4.618, 1.633], [0.0, 7.696, 1.633], [0.0, 10.775, 1.633], [3.079, 4.618, 1.633], [3.079, 7.696, 1.633], [4.618, 7.696, 2.721], [-1.539, 4.618, 2.721], [-4.618, 4.618, 2.721], [1.539, 1.539, 2.721], [1.539, 4.618, 2.721], [1.539, 7.696, 2.721], [-1.539, 7.696, 2.721], [4.618, 4.618, 2.721], [-1.539, 3.079, 3.81], [-1.539, 6.157, 3.81], [-4.618, 6.157, 3.81], [1.539, 3.079, 3.81], [1.539, 6.157, 3.81], [1.539, 9.236, 3.81], [-1.539, 9.236, 3.81], [4.618, 6.157, 3.81], [0.002, -0.007, 4.897], [0.002, 3.083, 4.896], [-3.08, 3.081, 4.897], [-3.079, 6.147, 4.895], [3.078, 3.087, 4.895], [3.077, 6.15, 4.896], [0.001, 6.146, 4.894], [0.002, 9.242, 4.895], [-3.076, 7.696, 5.964], [0.0, 7.693, 5.965], [0.008, 1.539, 5.981], [3.073, 7.693, 5.981], [-3.078, 4.612, 6.013], [3.079, 4.621, 6.016], [0.003, 10.776, 6.012], [0.002, 4.612, 6.015], [-1.538, 7.693, 7.026], [4.619, 7.693, 7.04], [-4.6, 7.692, 7.047], [1.524, 7.692, 7.046], [-1.535, 10.773, 7.103], [-1.539, 4.616, 7.104], [1.54, 4.614, 7.106], [-4.616, 4.614, 7.107], [-1.534, 9.213, 8.136], [-1.538, 6.174, 8.14], [4.627, 6.169, 8.165], [-1.547, 3.061, 8.165], [-4.594, 6.166, 8.171], [1.516, 9.218, 8.168], [1.562, 3.063, 8.174], [1.517, 6.164, 8.174], [0.006, 2.742, 9.202], [3.076, 6.483, 9.203], [3.056, 8.908, 9.216], [0.023, 0.319, 9.222], [-3.033, 8.908, 9.24], [-0.038, 6.484, 9.248], [-0.032, 8.927, 9.25], [-3.042, 6.462, 9.248], [1.544, 4.611, 10.76], [1.544, 10.78, 10.924], [4.63, 4.814, 11.052], [-1.55, 4.418, 11.028], [-1.571, 7.685, 11.743], [0.622, 1.639, 11.958], [2.407, 7.595, 11.915], [-0.224, 5.228, 14.605], [3.26, 3.968, 14.61], [-3.83, 6.309, 14.872], [0.713, 9.024, 14.839], [4.568, 7.69, 14.877], [-0.354, 11.41, 17.581], [-1.528, 7.626, 17.785], [-2.818, 3.911, 17.687], [2.129, 6.429, 17.606], [0.88, 2.798, 17.54]]}, "structure_relaxed_in_r2scan": {"lattice_angstrom": [[6.157, 6.157, 0.0], [-6.157, 6.157, 0.0], [2.493, 2.445, 36.258]], "species": ["Ca", "Ca", "Ca", "Ca", "Ca", "Si", "Ca", "Ca", "Ca", "Ca", "Ca", "Ca", "Si", "Si", "Si", "Si", "Si", "Si", "Si", "Si", "C", "C", "C", "C", "C", "C", "C", "C", "Si", "Si", "Si", "Si", "Si", "Si", "Si", "Si", "C", "C", "C", "C", "C", "C", "C", "C", "Si", "Si", "Si", "Si", "Si", "Si", "Si", "Si", "C", "C", "C", "C", "C", "C", "C", "C", "Si", "Si", "Si", "Si", "Si", "Si", "Si", "Si", "C", "C", "C", "C", "C", "C", "C", "C", "Si", "Si", "Si", "Si", "Si", "Si", "Si", "Si", "C", "C", "C", "C", "C", "C", "C", "C", "Si", "Si", "Si", "Si", "Si", "Si", "Si", "Si", "C", "C", "C", "C", "C", "C", "C", "C", "Si", "Si", "Si", "Si", "Si", "Si", "Si", "Si", "C", "C", "C", "C", "C", "C", "C", "C", "Si", "Si", "Si", "Si", "Si", "Si", "Si", "Si", "C", "C", "C", "C", "C", "C", "C", "C", "Si", "Si", "Si", "Si", "Si", "Si", "Si", "Si", "C", "C", "C", "C", "C", "C", "C", "C", "Si", "Si", "Si", "Si", "Si", "Si", "Si", "Si", "Ca", "Ca", "Ca", "Ca", "Ca", "Ca", "Ca", "Ca", "Ca", "Ca", "Ca", "Ca", "Ca", "Ca", "Ca", "Ca", "Ca"], "cartesian_positions_angstrom": [[-0.514, 10.266, -15.917], [1.003, 1.535, -15.838], [3.401, 8.811, -15.725], [2.037, 5.183, -15.788], [-1.604, 6.48, -15.642], [-4.127, 5.086, -14.731], [-0.384, 3.581, -12.799], [0.699, 8.996, -12.808], [-0.003, 0.03, -12.678], [-3.003, 9.219, -12.377], [-2.939, 5.954, -12.085], [2.891, 6.322, -12.082], [-1.24, 7.734, -10.355], [1.285, 1.546, -10.348], [-1.276, 10.781, -10.34], [1.252, 4.572, -10.341], [-1.252, 1.572, -10.35], [1.256, 10.764, -10.328], [1.239, 7.743, -10.288], [-1.241, 4.585, -10.285], [1.526, 6.15, -9.283], [4.634, 6.173, -9.263], [-1.521, 6.167, -9.275], [-1.53, 9.251, -9.249], [-4.637, 6.159, -9.252], [1.53, 3.068, -9.239], [-1.512, 3.066, -9.219], [1.508, 9.257, -9.211], [3.076, 6.16, -8.209], [-3.076, 9.238, -8.198], [-3.074, 6.162, -8.205], [3.078, 9.239, -8.192], [0.002, 6.159, -8.156], [-0.002, 0.006, -8.141], [-0.013, 9.249, -8.123], [0.008, 3.071, -8.12], [3.08, 4.623, -7.1], [3.075, 7.695, -7.096], [-3.077, 4.624, -7.094], [-3.077, 7.698, -7.098], [0.006, 4.625, -7.06], [-0.005, 7.695, -7.062], [-0.01, 10.786, -7.051], [0.004, 1.535, -7.047], [-4.614, 4.622, -5.99], [1.542, 7.696, -5.991], [1.551, 4.622, -5.991], [4.605, 4.623, -5.986], [-1.543, 4.622, -5.991], [4.61, 7.696, -5.987], [-1.549, 7.694, -5.989], [-4.606, 7.695, -5.985], [-1.544, 3.081, -4.901], [-1.543, 6.158, -4.898], [-4.612, 6.157, -4.897], [1.544, 3.081, -4.9], [1.543, 6.158, -4.899], [1.544, 9.236, -4.902], [-1.544, 9.236, -4.9], [4.611, 6.159, -4.896], [0.0, 0.0, -3.81], [0.0, 3.079, -3.81], [-3.079, 3.079, -3.81], [-3.079, 6.157, -3.81], [3.079, 3.079, -3.81], [3.079, 6.157, -3.81], [0.0, 6.157, -3.81], [0.0, 9.236, -3.81], [0.0, 1.539, -2.721], [0.0, 4.618, -2.721], [-3.079, 4.618, -2.721], [-3.079, 7.696, -2.721], [3.079, 4.618, -2.721], [3.079, 7.696, -2.721], [0.0, 7.696, -2.721], [0.0, 10.775, -2.721], [1.539, 10.775, -1.633], [1.539, 1.539, -1.633], [4.618, 7.696, -1.633], [-1.539, 4.618, -1.633], [-1.539, 7.696, -1.633], [4.618, 4.618, -1.633], [1.539, 4.618, -1.633], [1.539, 7.696, -1.633], [-4.618, 6.157, -0.544], [1.539, 3.079, -0.544], [-1.539, 3.079, -0.544], [-1.539, 6.157, -0.544], [-1.539, 9.236, -0.544], [4.618, 6.157, -0.544], [1.539, 6.157, -0.544], [1.539, 9.236, -0.544], [-3.079, 3.079, 0.544], [-3.079, 6.157, 0.544], [0.0, 0.0, 0.544], [0.0, 3.079, 0.544], [0.0, 6.157, 0.544], [0.0, 9.236, 0.544], [3.079, 3.079, 0.544], [3.079, 6.157, 0.544], [-3.079, 4.618, 1.633], [-3.079, 7.696, 1.633], [0.0, 1.539, 1.633], [0.0, 4.618, 1.633], [0.0, 7.696, 1.633], [0.0, 10.775, 1.633], [3.079, 4.618, 1.633], [3.079, 7.696, 1.633], [4.618, 7.696, 2.721], [-1.539, 4.618, 2.721], [-4.618, 4.618, 2.721], [1.539, 1.539, 2.721], [1.539, 4.618, 2.721], [1.539, 7.696, 2.721], [-1.539, 7.696, 2.721], [4.618, 4.618, 2.721], [-1.539, 3.079, 3.81], [-1.539, 6.157, 3.81], [-4.618, 6.157, 3.81], [1.539, 3.079, 3.81], [1.539, 6.157, 3.81], [1.539, 9.236, 3.81], [-1.539, 9.236, 3.81], [4.618, 6.157, 3.81], [0.002, -0.004, 4.901], [0.002, 3.082, 4.9], [-3.08, 3.082, 4.9], [-3.08, 6.15, 4.897], [3.077, 3.087, 4.896], [3.077, 6.153, 4.9], [0.002, 6.149, 4.896], [0.002, 9.243, 4.896], [-3.082, 7.698, 5.959], [0.005, 7.694, 5.957], [0.008, 1.54, 5.98], [3.073, 7.694, 5.979], [-3.08, 4.613, 6.006], [3.078, 4.622, 6.009], [0.003, 10.778, 6.006], [0.002, 4.613, 6.009], [-1.538, 7.696, 7.015], [4.618, 7.696, 7.047], [-4.603, 7.697, 7.057], [1.525, 7.695, 7.053], [-1.536, 10.776, 7.108], [-1.54, 4.616, 7.108], [1.54, 4.617, 7.117], [-4.617, 4.618, 7.115], [-1.533, 9.208, 8.119], [-1.538, 6.184, 8.119], [4.626, 6.177, 8.169], [-1.547, 3.057, 8.17], [-4.596, 6.174, 8.174], [1.519, 9.217, 8.169], [1.56, 3.062, 8.186], [1.522, 6.174, 8.18], [-0.001, 2.756, 9.229], [3.08, 6.472, 9.227], [3.055, 8.935, 9.243], [0.021, 0.298, 9.247], [-3.018, 8.924, 9.25], [-0.052, 6.464, 9.253], [-0.039, 8.959, 9.259], [-3.032, 6.432, 9.256], [1.542, 4.601, 10.801], [1.544, 10.786, 11.005], [4.627, 4.863, 11.185], [-1.549, 4.371, 11.174], [-1.57, 7.689, 11.684], [0.679, 1.633, 11.954], [2.301, 7.593, 11.888], [-0.192, 5.26, 14.604], [3.226, 3.954, 14.579], [-3.802, 6.289, 14.843], [0.667, 9.023, 14.802], [4.542, 7.696, 14.824], [-0.35, 11.384, 17.573], [-1.526, 7.606, 17.829], [-2.815, 3.908, 17.686], [2.123, 6.416, 17.598], [0.874, 2.768, 17.518]]}}], "notes_on_the_results": {"notes": ["in its cell the two crystals have mixed, so the interface isn't abrupt: the barrier there is that of the mixed layer found, and not of the contact's own crystal and face, and the interface energy includes the heat of that reaction, as far as this thin cell and short search let it go", "the search could add or remove atoms at the chemical potentials given, as if from a reservoir, and the interface energy includes what that gained; had the two crystals been their only source, with pure elements left over, the same cells would give 1.37 J/m², or less if those elements reacted in turn"]}, "run_times": ["structure search with the learned potential PET-MAD (181 atoms): 916 s on 16 vCPUs (AMD EPYC).", "r²SCAN relaxation in our DFT code (181 atoms): 218 s on 16 vCPUs (AMD EPYC).", "r²SCAN single point in our DFT code (181 atoms): 604 s on 16 vCPUs (AMD EPYC)."]}